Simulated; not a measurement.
{"material": "AlN with Ga on 12.5% of the cation sites and Gd on 12.5% of the cation sites, stress-free", "series": ["AlN with 6 X on cation sites and 6 Gd on cation sites, in a cell of 48 formula units, stress-free: the element X changes", "AlN with 6 Ga on cation sites and 6 X on cation sites, in a cell of 48 formula units, stress-free: the element X changes", "AlN with n Ga on cation sites and n Gd on cation sites, in a cell of 48 formula units, stress-free: the number n changes"], "method": "Plane-wave PAW DFT in our DFT code, with static nuclei, in a neutral periodic cell of 48 formula units, Al36Ga6Gd6N48. Structures were searched with the learned potential PET-MAD, which also proposed the steps, and relaxed on r²SCAN+rVV10's forces at the k-point (¼, ¼, ¼). Values in r²SCAN, PBEsol and LDA are each relaxed again in that functional, on its own lattice, and HSE06's are single points on the r²SCAN+rVV10 structures. Energies, gaps and charges are taken on four k-points that include Γ, after a search for lower electronic states, which also tries spin in the main method, and in the others if the gap is narrow. A gap is between the last filled and the first empty level there, a defect's included. The smooth cutoff is centred at 570 eV, or 510 eV in HSE06. The cell's size and c/a are free, and it keeps its hexagonal or cubic shape. The cations are in one fixed quasi-random arrangement. The 4f shell of Gd is held in the core. Coordinations are Hoppe's effective ones, with their weighted bond lengths. The layered structure is the wurtzite's own cell, relaxed with each column's mean buckling held at zero, so it needn't be a minimum. Rock salt and zinc blende have a quasi-random arrangement of their own. Two cells' levels are lined up by the mean electrostatic potential at their N atoms. There is no vibrational, surface or interface energy.", "known_errors": ["The checks against measurements give mean differences, for r²SCAN+rVV10 unless another method is named. Our marks were set beforehand. A value's is in brackets, and changes between compositions or stresses have to be within 50% of their size, with 80% going the right way.", "The lattice constant a, against AlScN and GaScN films: 0.8% off on 13 values (mark 1%); the changes are 31% off; 9 of 9 go the right way. This met our marks.", "The ratio c/a, against AlScN, AlBN, GaScN and ZnMgO films: 0.9% off on 20 values (mark 1.5%); the changes are 33% off; 12 of 12 go the right way. This met our marks.", "The HSE06 gap, against AlScN, AlBN, AlYN and ZnMgO films: 12% off on 13 values (mark 10%); the changes are 39% off; 7 of 8 go the right way. This missed our marks.", "The dopant's share past which rock salt is lower than wurtzite, against where it first appears in films: 33% off on 4 values (mark 25%). This missed our marks. It's 49% against 35 to 40% in AlScN, 37% against 58% in ZnMgO, and 19% against 30% in AlCrN.", "Other dopants weren't checked, nor the effects of vacancies or strain.", "VASP's r²SCAN+rVV10 differs by 1% on 7 energies (of 339 meV per formula unit on average).", "In undoped crystals, on 33 energies (of 350 meV per formula unit on average), the differences from the RPA are 3% for r²SCAN+rVV10, 5% for r²SCAN, 9% for PBEsol, 6% for LDA and 4% for HSE06.", "A doped cell's stress-free phases are searched twice, the second time harder. So a lower form may remain.", "Another quasi-random arrangement of the dopants changed 36 energies between phases by 5% on average, and 27 meV per formula unit at most."], "energy_over_the_wurtzite_phase_meV_per_formula_unit": {"layered hexagonal (held flat)": {"r²SCAN+rVV10": 266.3, "r²SCAN": 275.1, "PBEsol": 224.3, "LDA": 226.5, "HSE06": 263.4, "methods_agree_on_the_sign": "yes"}, "rock salt": {"r²SCAN+rVV10": 443.0, "r²SCAN": 485.7, "PBEsol": 346.5, "LDA": 343.5, "HSE06": 448.1, "methods_agree_on_the_sign": "yes"}, "zinc blende": {"r²SCAN+rVV10": 41.1, "r²SCAN": 41.4, "PBEsol": 39.1, "LDA": 39.2, "HSE06": 45.8, "methods_agree_on_the_sign": "yes"}}, "lowest_of_these": {"r²SCAN+rVV10": "wurtzite", "r²SCAN": "wurtzite", "PBEsol": "wurtzite", "LDA": "wurtzite", "HSE06": "wurtzite"}, "changes": {"from": "AlN, stress-free", "the layered hexagonal (held flat) phase's energy over the wurtzite phase's, in meV per formula unit": {"r²SCAN+rVV10": 48.9, "r²SCAN": 47.7, "PBEsol": 39.6, "LDA": 45.3, "HSE06": 47.5, "methods_agree_on_the_sign": "yes"}, "the rock salt phase's energy over the wurtzite phase's, in meV per formula unit": {"r²SCAN+rVV10": 142.1, "r²SCAN": 143.5, "PBEsol": 137.8, "LDA": 149.5, "HSE06": 157.7, "methods_agree_on_the_sign": "yes"}, "the zinc blende phase's energy over the wurtzite phase's, in meV per formula unit": {"r²SCAN+rVV10": -6.8, "r²SCAN": -6.9, "PBEsol": -5.4, "LDA": -5.9, "HSE06": -6.5, "methods_agree_on_the_sign": "yes"}, "the wurtzite phase's gap, in eV": {"r²SCAN+rVV10": -1.37, "r²SCAN": -1.36, "PBEsol": -1.18, "LDA": -1.29, "HSE06": -1.33, "methods_agree_on_the_sign": "yes"}, "the wurtzite phase's last filled and first empty levels, in eV": {"HSE06": [0.43, -0.9]}}, "phases": {"wurtzite": {"search": "PET-MAD relaxed 51 starts, of which 51 kept this phase, and r²SCAN+rVV10 refined 2.", "r²SCAN+rVV10": {"a_A": 3.203, "c_A": 5.109, "c_over_a": 1.595, "mean_u": 0.3827, "least_and_most_buckling_of_a_column_A": [0.43, 0.68], "volume_per_cation_site_A3": 22.7, "by_element": {"Al": {"coordination": 4.0, "bond_A": 1.904, "bader_charge_e": 2.49}, "Gd": {"coordination": 4.0, "bond_A": 2.215, "bader_charge_e": 1.85}, "Ga": {"coordination": 4.0, "bond_A": 1.968, "bader_charge_e": 1.63}, "N": {"coordination": 3.7, "bond_A": 1.922, "bader_charge_e": -2.3}}}, "r²SCAN": {"a_A": 3.208, "c_A": 5.119}, "PBEsol": {"a_A": 3.209, "c_A": 5.113}, "LDA": {"a_A": 3.183, "c_A": 5.072}, "gap_eV": {"r²SCAN+rVV10": 3.52, "r²SCAN": 3.54, "PBEsol": 2.93, "LDA": 3.13, "HSE06": 4.3}}, "layered hexagonal (held flat)": {"r²SCAN+rVV10": {"a_A": 3.389, "c_A": 4.371, "c_over_a": 1.29, "mean_u": 0.5, "least_and_most_buckling_of_a_column_A": [0.0, 0.0], "volume_per_cation_site_A3": 21.75, "by_element": {"Al": {"coordination": 4.3, "bond_A": 1.951, "bader_charge_e": 2.51}, "Gd": {"coordination": 4.8, "bond_A": 2.241, "bader_charge_e": 1.86}, "Ga": {"coordination": 4.4, "bond_A": 2.02, "bader_charge_e": 1.67}, "N": {"coordination": 4.1, "bond_A": 1.972, "bader_charge_e": -2.32}}}, "r²SCAN": {"a_A": 3.393, "c_A": 4.385}, "PBEsol": {"a_A": 3.401, "c_A": 4.355}, "LDA": {"a_A": 3.375, "c_A": 4.314}, "gap_eV": {"r²SCAN+rVV10": 2.64, "r²SCAN": 2.67, "PBEsol": 2.22, "LDA": 2.27, "HSE06": 3.38}, "last_filled_and_first_empty_levels'_shifts_from_the_wurtzite_phase_eV": {"HSE06": [0.95, 0.02]}}, "rock salt": {"search": "PET-MAD relaxed 51 starts, of which 51 kept this phase, and r²SCAN+rVV10 refined 2.", "r²SCAN+rVV10": {"a_A": 4.225, "volume_per_cation_site_A3": 18.86, "by_element": {"Al": {"coordination": 5.5, "bond_A": 2.046, "bader_charge_e": 2.52}, "Gd": {"coordination": 5.9, "bond_A": 2.294, "bader_charge_e": 1.9}, "Ga": {"coordination": 5.5, "bond_A": 2.096, "bader_charge_e": 1.7}, "N": {"coordination": 5.4, "bond_A": 2.07, "bader_charge_e": -2.34}}}, "r²SCAN": {"a_A": 4.233}, "PBEsol": {"a_A": 4.228}, "LDA": {"a_A": 4.193}, "gap_eV": {"r²SCAN+rVV10": 2.83, "r²SCAN": 2.88, "PBEsol": 2.34, "LDA": 2.29, "HSE06": 3.58}, "last_filled_and_first_empty_levels'_shifts_from_the_wurtzite_phase_eV": {"HSE06": [0.66, -0.06]}}, "zinc blende": {"search": "PET-MAD relaxed 51 starts, of which 51 kept this phase, and r²SCAN+rVV10 refined 2.", "r²SCAN+rVV10": {"a_A": 4.496, "volume_per_cation_site_A3": 22.72, "by_element": {"Al": {"coordination": 4.0, "bond_A": 1.905, "bader_charge_e": 2.48}, "Gd": {"coordination": 4.0, "bond_A": 2.225, "bader_charge_e": 1.85}, "Ga": {"coordination": 4.0, "bond_A": 1.963, "bader_charge_e": 1.6}, "N": {"coordination": 3.7, "bond_A": 1.923, "bader_charge_e": -2.29}}}, "r²SCAN": {"a_A": 4.503}, "PBEsol": {"a_A": 4.503}, "LDA": {"a_A": 4.466}, "gap_eV": {"r²SCAN+rVV10": 3.38, "r²SCAN": 3.43, "PBEsol": 2.84, "LDA": 2.86, "HSE06": 4.09}, "last_filled_and_first_empty_levels'_shifts_from_the_wurtzite_phase_eV": {"HSE06": [-0.06, -0.27]}}}, "r²SCAN+rVV10_structure_of_the_wurtzite_phase": {"cell_A": [[9.61, 0.0, 0.0], [0.0, 11.096, 0.0], [0.0, 0.0, 10.218]], "fractional_positions": {"Al": "0.9988 0.0087 0.9978; 0.1596 0.2486 0.9995; 0.9986 0.1600 0.2486; 0.1652 0.4082 0.2400; 0.9942 0.0019 0.5007; 0.1546 0.2471 0.4966; 0.9991 0.1673 0.7494; 0.1609 0.4135 0.7570; 0.9989 0.4983 0.9926; 0.0060 0.6748 0.2569; 0.1643 0.9277 0.2591; 0.9941 0.4972 0.5057; 0.1626 0.7595 0.5069; 0.9918 0.6633 0.7435; 0.1631 0.9258 0.7454; 0.3284 0.1683 0.2586; 0.5042 0.4008 0.2540; 0.5081 0.2444 0.4954; 0.3351 0.4919 0.9963; 0.5028 0.7579 0.9911; 0.4991 0.9284 0.2503; 0.5010 0.7591 0.5149; 0.5011 0.9219 0.7499; 0.8379 0.2414 0.9934; 0.6727 0.1550 0.2601; 0.6716 0.9961 0.4997; 0.8340 0.2488 0.5071; 0.6744 0.1603 0.7421; 0.8351 0.4144 0.7517; 0.6644 0.5043 0.9894; 0.8328 0.7493 0.9917; 0.8428 0.9187 0.2467; 0.6714 0.4997 0.5146; 0.8329 0.7512 0.5080; 0.6686 0.6706 0.7516; 0.8353 0.9178 0.7491", "Gd": "0.1489 0.7549 0.9941; 0.5092 0.2460 0.0026; 0.3352 0.6633 0.2426; 0.3283 0.4941 0.5000; 0.8413 0.4120 0.2444; 0.6695 0.6737 0.2475", "Ga": "0.3290 0.0051 0.0010; 0.3335 0.0026 0.5006; 0.3285 0.1676 0.7444; 0.5029 0.4161 0.7499; 0.3336 0.6685 0.7574; 0.6747 0.9938 0.0000", "N": "0.0032 0.0021 0.1876; 0.1599 0.2436 0.1883; 0.9930 0.1636 0.4380; 0.1346 0.4042 0.4243; 0.9959 0.0039 0.6872; 0.1591 0.2536 0.6845; 0.0007 0.1694 0.9358; 0.1631 0.4132 0.9420; 0.0296 0.5205 0.1759; 0.1536 0.7699 0.2128; 0.9975 0.6654 0.4477; 0.1590 0.9236 0.4466; 0.0016 0.4976 0.6917; 0.1579 0.7554 0.7007; 0.9697 0.6494 0.9220; 0.1605 0.9420 0.9275; 0.3302 0.0068 0.1985; 0.5048 0.2345 0.2227; 0.3284 0.1746 0.4455; 0.5273 0.4070 0.4387; 0.3340 0.9975 0.6904; 0.5064 0.2456 0.6879; 0.3133 0.1676 0.9338; 0.5024 0.4320 0.9330; 0.3383 0.4627 0.1852; 0.4993 0.7806 0.1708; 0.3334 0.6911 0.4625; 0.5059 0.9193 0.4395; 0.3253 0.4972 0.7136; 0.5029 0.7557 0.7013; 0.3478 0.6590 0.9537; 0.4988 0.9221 0.9346; 0.6718 0.9960 0.1954; 0.8317 0.2230 0.1798; 0.6751 0.1603 0.4474; 0.8306 0.4161 0.4650; 0.6691 0.9957 0.6864; 0.8356 0.2497 0.6922; 0.6932 0.1514 0.9233; 0.8317 0.4103 0.9457; 0.6444 0.4880 0.1712; 0.8605 0.7610 0.1763; 0.6637 0.6676 0.4694; 0.8350 0.9125 0.4377; 0.6728 0.5037 0.7001; 0.8330 0.7538 0.6918; 0.6665 0.6725 0.9423; 0.8442 0.9126 0.9363"}}, "run_times": ["one phase's search with PET-MAD, and its r²SCAN+rVV10 relaxations in our DFT code, 6 runs (96 atoms): 136 to 244 s each on 8 vCPUs (AMD EPYC 9755, Intel Xeon).", "one route's r²SCAN+rVV10 relaxations and elastic bands in our DFT code, with starts and steps from PET-MAD (96 atoms): 750 s on 8 vCPUs (AMD EPYC 9755).", "r²SCAN+rVV10 single points in our DFT code, with a search for lower electronic states and Bader charges (96 atoms): 782 s on 8 vCPUs (AMD EPYC 9755).", "the phases, bands and saddle relaxed again in r²SCAN, in our DFT code, with steps from PET-MAD (96 atoms): 407 s on 8 vCPUs (AMD EPYC 9755).", "r²SCAN single points in our DFT code, with a search for lower electronic states (96 atoms): 249 s on 8 vCPUs (AMD EPYC 9755).", "the phases, bands and saddle relaxed again in PBEsol, in our DFT code, with steps from PET-MAD (96 atoms): 658 s on 8 vCPUs (AMD EPYC 9755).", "PBEsol single points in our DFT code, with a search for lower electronic states (96 atoms): 222 s on 8 vCPUs (AMD EPYC 9755).", "the phases, bands and saddle relaxed again in LDA, in our DFT code, with steps from PET-MAD (96 atoms): 294 s on 8 vCPUs (AMD EPYC 9755).", "LDA single points in our DFT code, with a search for lower electronic states (96 atoms): 189 s on 8 vCPUs (AMD EPYC 9755).", "HSE06 single points in our DFT code, with a search for lower electronic states (96 atoms): 36 s on one H100."]}